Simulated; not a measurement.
{"formula": "Sn2Se3S", "space_group": "Pmn2_1", "property": "refractive index and optical absorption", "method": {"name": "r²SCAN+rVV10 by independent particles, moved to HSE06's gap, without excitons, local fields, phonons or spin–orbit coupling", "program": "dft", "known_error": "In our tests on 54 crystals with direct gaps over 1.2 eV, it missed the refractive index measured below the gap by 3% on average, while Abbe numbers were about a quarter too high, and absorption near the edge was often only half the measured."}, "notes": ["Local fields would lower the index and the absorption most for light polarised perpendicular to its layers. In our tests on four layered semiconductors, that index less the one within the layers was 0.2 to 0.6 too high, so a large birefringence may be half the real one, and a small one many times too small or of the wrong sign.", "The onsets share the error of HSE06's gap. In our tests on 150 semiconductors to which it gave 1 to 4 eV, HSE06 missed the measured gap by 0.3 eV on average, and was up to about 1 eV too narrow in ionic ones."], "caution": "Some of these results are doubtful; see the notes after them.", "values": {"refractive_index_at_long_wavelengths": 2.96, "electronic_permittivity": 8.78, "refractive_index_at_589_nm": 3.52, "refractive_index_at_589_nm_by_polarisation": {"along a": 3.44, "along b": 3.42, "along c": 3.68}, "birefringence_at_long_wavelengths": 0.073, "birefringence_at_589_nm": 0.265, "abbe_number": null, "onset_of_direct_absorption_at_1_per_μm_eV": 1.88, "onset_above_band_gap_eV": 0.68, "onset_of_direct_absorption_at_10_per_μm_eV": 2.33, "direct_absorption_at_589_nm_per_μm": 3.8, "efficiency_of_an_ideal_solar_cell_0.5_μm_thick_by_direct_absorption_percent": 16.3}, "structure": {"cell": {"a": 3.786, "b": 6.552, "c": 12.345}, "sites": [["Sn", "2a", 0, 0.082, -0.0014], ["Sn", "2a", 0, 0.4142, 0.5], ["Se", "2a", 0, 0.4183, 0.8707], ["Se", "2a", 0, 0.7516, 0.1282], ["Se", "2a", 0, 0.7504, 0.6273], ["S", "2a", 0, 0.0842, 0.3831]], "relaxed_in": "r²SCAN+rVV10", "starting_structure": "a calculated one from the Open Quantum Materials Database"}, "ground_state": {"method": "r²SCAN+rVV10", "program": "dft", "energy_above_hull_meV_per_atom": 6, "magnetic_order": "none"}, "notes_on_the_results": {"notes": ["Every transition is moved up by 0.38 eV, which makes the least direct gap 1.34 eV, as in HSE06. The band gap in HSE06 is 1.20 eV, and without phonons nothing is absorbed between the two.", "The transition across r²SCAN+rVV10's least direct gap, at Γ, is forbidden or nearly so: its Kane energy 2|p|²/m is under 0.01 eV. The first transition at that point whose mean Kane energy is 1 eV or more lies 0.77 eV higher.", "Direct absorption that is under 1 per μm, but can still matter in a thick piece, begins at the least direct gap of 1.34 eV.", "Some polarisation reaches 1 per μm at 1.81 eV, and at 1.93 eV all of them do, a spread of 0.13 eV. By axis, it is first reached at 1.81 eV along a, 1.90 eV along b and 1.93 eV along c.", "Up to 8 eV, the mean ε₂, smoothed by 0.1 eV, has peaks of 6.6 at 3.1 eV, 14 at 4.4 eV and 14 at 5.9 eV.", "Light of 589 nm lies above the direct gap, so the index there is the real part of a complex one, which we haven't tested and which can change fast with the wavelength. The mean index rises by 0.1950 from 656 to 486 nm, for an Abbe number of 12.9, which doesn't count, since the crystal absorbs at or near those wavelengths.", "Sunlight (AM1.5G) offers 39.8 mA/cm² above the band gap of 1.20 eV, of which a film 500 nm thick on a mirror, with no reflection at its front, absorbs 19.9 by direct transitions. With only the radiative loss of a perfect absorber with that gap, a film's efficiency would be 16.3%.", "Spin–orbit coupling, which is left out, narrows the least direct gap by 0.10 eV, and may move the onsets by as much.", "The remaining notes are on the crystal's structure and ground state.", "At its size, the gap in r²SCAN+rVV10 is typically 20 to 40% too narrow, by our tests, and can be under half the real one."]}, "run_times": {"this_property": ["HSE06 single point with band energies (12 atoms, 48 k-points, bands at 1 k-point): 25 s on 16 vCPUs (AMD EPYC).", "r²SCAN+rVV10 single point with independent-particle optics (12 atoms, 112 k-points, 56-point k-mesh for the optics, 138 bands, k·p interpolation between the k-points): 1.9 min on 4 vCPUs (Intel Xeon).", "r²SCAN+rVV10 single point with independent-particle optics (12 atoms, 112 k-points, 1 k-point for the optics, 19 empty bands): 74 s on 4 vCPUs (Intel Xeon).", "Together these used 19 vCPU-minutes."]}}